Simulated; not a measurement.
{"formula": "Cr3C2", "space_group": "Cmcm", "property": "Bader charges", "method": {"name": "r²SCAN, with Bader's analysis of the density", "program": "our DFT code", "known_error": "In our tests on over 100 crystals, our DFT code's and VASP's mean charges of an element differed by 0.01 e in the median, and by about 0.3 e at most, in perchlorates, where our DFT code's match a calculation with all the electrons."}, "notes": ["Sites are numbered by element in the order of the structure's list, and are given only where an element's atoms differ by 0.05 e or more.", "A Bader charge is not an oxidation state: in a salt it's usually smaller, and in an alloy it also counts how the atoms share the space.", "Our own script averages the atoms' charges, and gives any maximum of the density on a bond between two like atoms of a non-metal or metalloid to those atoms.", "Electrons between the atoms, as in an electride, count as an atom's unless the density has a maximum there.", "The remaining notes are on the crystal's structure and ground state.", "A real form can lie above another if it is made at high pressure or temperature. DFT can also misrank two forms, as r²SCAN puts rutile above anatase, and hcp Co above bcc.", "r²SCAN puts the magnetic metals Cr, Fe and Co too low in energy beside many of their compounds, so one that has been made can seem unstable, most of all where that element is among its competing phases.", "r²SCAN can give a metal moments that are too large, or that the real one lacks, and can choose the wrong order."], "structure": {"cell": {"a": 2.823, "b": 9.227, "c": 7.023}, "sites": [["Cr", "4c", 0, 0.102, 0.25], ["Cr", "8f", 0, 0.36, 0.0694], ["C", "4a", 0, 0, 0], ["C", "4c", 0, 0.7458, 0.25]], "relaxed_in": "r²SCAN", "starting_structure": "a calculated one from the Materials Project"}, "values": {"mean_charges_e": {"Cr": 1.04, "C": -1.56}, "charges_of_unlike_sites_e": {"Cr1": 1.1, "Cr2": 1.01}, "mean_basin_volumes_Å3": {"Cr": 8.8, "C": 9.7}}, "ground_state": {"method": "r²SCAN", "program": "our DFT code", "energy_above_hull_meV_per_atom": 26, "magnetic_order": "antiferromagnetic"}, "notes_on_the_results": {"notes": ["The remaining notes are on the crystal's structure and ground state.", "The crystal lies 26 meV per atom above another structure of this formula, a measured one (COD 9009906) in space group Pnma."]}, "run_times": {"this_property": ["Our DFT code, r²SCAN single point with Bader charges (20 atoms, 480 k-points, spin-polarised): 38 s on 16 vCPUs (AMD EPYC)."]}}